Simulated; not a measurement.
{"formula": "YAl3C3", "space_group": "P6_3/mmc", "property": "surface energy and band edges", "of": {"face": "(1 0 -1 0)", "termination": "Al2C (out of Al3C3), with AlC2 (out of Al3C3) at 0.99 Å and 2 Y at 1.97 Å beneath it as cut"}, "method": {"name": "r²SCAN on a slab, with HSE06 for the band edges that are marked so", "program": "dft", "known_error": "In our tests on ten faces, ionisation energies were on average 0.4 eV off in HSE06 and 0.8 in r²SCAN, and up to 1.1 and 1.7 too low (MgO), and seven faces' affinities 0.3 and 0.4 eV off on average, and up to 0.9 and 1.2; the surface energy is untested."}, "notes": ["Those differ slightly, which adds to the error of any difference between the runs, and can by itself fail a check.", "The cut isn't flat, but goes round some atoms.", "The cut breaks 10.2 Al–C (1.97 to 2.10 Å) and 6.8 Y–C (2.55 Å) bonds per nm², for the two new faces together.", "The slab is bare and stoichiometric. A learned potential (PET-OMat) chose its cut and starting positions, from which r²SCAN relaxed it, with its middle held. A reconstruction may have been missed.", "The remaining notes are on the crystal's structure and ground state.", "In an intermetallic compound, boride, carbide or silicide of a transition metal, the gap in r²SCAN can be too wide as well as too narrow."], "values": {"surface_energy_J_per_m2": 1.79, "ionisation_energy_eV": 3.73, "electron_affinity_eV": 3.51, "ionisation_energy_hse06_eV": 3.94, "electron_affinity_hse06_eV": 3.34, "gap_at_face_eV": 0.22, "tensile_surface_stress_averaged_over_directions_N_per_m": 2.1, "outer_atoms_move_out_from_slab_middle_A": {"Al": -0.31, "C": -0.14}}, "structure": {"cell": {"a": 3.421, "c": 17.275}, "sites": [["Y", "2a", 0, 0, 0], ["Al", "2c", "1/3", "2/3", 0.25], ["Al", "4f", "1/3", "2/3", 0.6342], ["C", "2d", "1/3", "2/3", 0.75], ["C", "4f", "1/3", "2/3", 0.0935]], "relaxed_in": "r²SCAN", "starting_structure": "a calculated one from the Materials Project", "slab": {"atoms": 84, "thickness_A": 17.8, "surface_cell": {"a": 3.42, "b": 17.28, "gamma": 90.0}}}, "ground_state": {"method": "r²SCAN", "program": "dft", "energy_above_hull_meV_per_atom": 0, "magnetic_order": "none"}, "run_times": {"this_property": ["The learned potential PET-OMat, first guess at the structure, which DFT may not use (14 atoms): 12 s on 4 vCPUs (AMD EPYC).", "The learned potential PET-OMat, screening and relaxations of candidate slabs, 4 runs: from 3.9 min (at most 128 atoms, 1 face) to 11 min (at most 128 atoms, 13 faces) on 16 vCPUs (AMD EPYC), summing to 25 min.", "r²SCAN single point, 5 runs: from 6 s (14 atoms, 162 k-points) to 36 s (28 atoms, 81 k-points, cell with vacuum) on 4 vCPUs (AMD EPYC), summing to 1.7 min.", "r²SCAN single point, 12 runs: from 7 s (14 atoms, 1,024 k-points) to 3.5 min (168 atoms, 32 k-points, cell with vacuum) on 16 vCPUs (AMD EPYC), summing to 14 min.", "r²SCAN relaxation in a fixed cell, 8 runs (cell with vacuum): from 13 s (28 atoms, 28 k-points, 6 steps) to 4.6 min (168 atoms, 18 k-points, 9 steps) on 16 vCPUs (AMD EPYC), summing to 12 min.", "r²SCAN single point with band energies (84 atoms, 18 k-points, bands at 23 k-points, cell with vacuum): 62 s on 16 vCPUs (AMD EPYC).", "r²SCAN single point with band energies, 2 runs (14 atoms, bands at 1 k-point): 6 s (128 k-points) and 6 s (162 k-points) on 4 vCPUs (AMD EPYC).", "HSE06 single point (14 atoms, 128 k-points): 18 s on 16 vCPUs (AMD EPYC).", "HSE06 single point, 2 runs (cell with vacuum): 4.9 min (28 atoms, 24 k-points) and 6.3 min (56 atoms, 5 k-points) on 16 vCPUs (AMD EPYC).", "HSE06 single point (112 atoms, 6 k-points, cell with vacuum): 2.6 h on 32 vCPUs (AMD EPYC).", "r²SCAN single point, 2 runs (160 k-points, cell with vacuum): 32 s (28 atoms) and 1.7 min (56 atoms) on 16 vCPUs (AMD EPYC).", "r²SCAN single point (28 atoms, 24 k-points, cell with vacuum): 29 s on 4 vCPUs (AMD EPYC).", "r²SCAN single point with band energies (56 atoms, 160 k-points, bands at 37 k-points, cell with vacuum): 2.3 min on 16 vCPUs (AMD EPYC).", "Together these used 103 vCPU-hours.", "These runs were for 5 cuts of its faces together."]}}